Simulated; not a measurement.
{"fragment": "TaH2Cp", "formula": "TaC5H7", "abbreviations": {"Cp": "cyclopentadienyl, C5H5"}, "face": "TaSi₂(10-12)", "about": "Part of a network of reactions for the thermal atomic layer deposition of TaSi2 on itself. The slab was cut from the crystal at rev-vdW-DF2's lattice (a = 4.800, c = 6.586 Å), and is 7.6 Å thick, with its lowest 52% of atoms held and Si outermost. In rev-vdW-DF2 it had the lowest surface energy of 24 endings of 6 low-index faces that aren't polar, each in its smallest cell, at chemical potentials midway between those of the film's equilibria with its two neighbouring solids. In rev-vdW-DF2's tests of this slab with Cl, CO and an adatom, a finer k-mesh than the energies' moved an energy of adsorption by up to 0.009 eV (0.6%), a wider cell (where the site was the same) by 0.01 eV (0.7%), and more held layers by 0.06 eV (3.8%), where the percentages are of those energies' mean size.", "method": "Plane-wave PAW DFT. rev-vdW-DF2 made the structures and vibrations, from starts that learned potentials proposed, and r²SCAN+rVV10, optB88-vdW and RPBE are single points on those structures. optB88-vdW is close kin to rev-vdW-DF2, so their agreement shows little, and RPBE has no dispersion, so it binds large fragments too weakly. A star marks what is adsorbed. Each fragment is alone in its cell on a clean face, where a film that grows is crowded and rough. Energies are electronic, with no zero-point energy unless they say so. The slab is Ta27Si60, with its lowest 45 atoms held, in a cell of 1.53 nm² by 25 Å, with a dipole correction. Its k-mesh is 2×2 shifted for structures and 3×3 shifted for energies, which are extrapolated from a Gaussian smearing of 0.2 eV. Each energy had a search for lower electronic states. rev-vdW-DF2's also tested for a magnet, and the other methods have spin only where it found one. Free molecules and solids were relaxed in rev-vdW-DF2 too, in cells and meshes of their own, and each method has one cutoff for them and the slab. Atoms count as bonded within 1.22 times the sum of their covalent radii plus 0.1 Å, and hollows of different stacking aren't told apart. Wavenumbers are with the slab held still, so by the reduced mass the stretch of a bond to one of its atoms is too low, by up to about half where that atom is much the lighter.", "search": "The learned potential PET-MAD relaxed 112 starts, which were made by docking it at random sites. It then tried 96 changes to the lowest. Another learned potential relaxed 144 more starts. DFT relaxed 5 of the proposed structures.", "known_errors": ["Against 9 binding energies of H, O and small molecules on Ru, Rh and Ir, derived from measurements, the mean absolute error was 0.33 eV (29% of the mean size) in rev-vdW-DF2, 0.49 (43%) in r²SCAN+rVV10, 0.33 (29%) in optB88-vdW and 0.29 (25%) in RPBE. In rev-vdW-DF2, all of them were too strong. RPBE's error is mostly that of NH₃ and two alkanes, which it binds too weakly or not at all. In rev-vdW-DF2, 7 differences between them of over 0.2 eV (0.61 on average) were 25% off, and 100% had the right sign. So rev-vdW-DF2 missed our pass mark (0.2 eV and 25%, with differences under 50% off and 85% right in sign). Trends between faces are barely tested. No measured case had a halogen, a precursor or a large ligand, or was on Mo or a compound.", "In all 26 whole reactions that were checked against tabulated enthalpies (of metal halides, carbonyls and RuO₄), all four methods put the way from the gaseous precursor to the film too far uphill, by a mean 1.6 to 1.9 eV a molecule (47% to 57% of the mean size). Their spread doesn't show this error, and how it's shared among the steps is unknown.", "A random 75 early fragments were searched again, about three times as hard and from another seed. In rev-vdW-DF2 that found a state over 0.1 eV lower (3% of a mean formation energy) in 6 of them, by at most 0.8 eV. The larger ones among them had had about 50 to 65 starts on PET-MAD, where later ones have 112."], "first_starts_that_became_something_else_on_PET-MAD": {"TaH(Cp)* + H*": 2, "TaH3(cyclo[CCHCHCHCH])*": 1}, "formation_energy_eV": {"reaction": "Ta(solid) + 5 CH4(g) → TaH2(Cp)* + 6.5 H2(g)", "rev-vdW-DF2": 2.96, "r²SCAN+rVV10": 3.32, "optB88-vdW": 3.0, "RPBE": 4.54, "range": "1.58 eV, 46% of their mean size (0.36 eV without RPBE)", "signs": "agree"}, "in_rev-vdW-DF2": {"bonded": "Ta to 3 Si and 3 Ta; H to 2 Ta; H to 1 Ta", "bonds_to_the_slab_Å": {"Ta1–Si(s)": [2.52, 2.62, 2.81], "Ta1–Ta(s)": [2.93, 3.29, 3.47], "H12–Ta(s)": [2.01, 2.08], "H13–Ta(s)": [1.88]}, "own_bonds_Å": {"Ta1–C2": 2.4, "Ta1–C4": 2.41, "C2–C4": 1.43, "Ta1–C6": 2.39, "C4–C6": 1.43, "Ta1–C8": 2.41, "C6–C8": 1.42, "Ta1–C10": 2.39, "C2–C10": 1.43, "C8–C10": 1.42, "Ta1–H12": 2.04, "Ta1–H13": 1.85}, "bader_charge_e": 0.08, "bader_charges_e": {"Ta1": 1.35, "C2": -0.15, "C4": -0.14, "C6": -0.15, "C8": -0.12, "C10": -0.15}, "work_function_eV": {"clean": 4.94, "with_it": 4.25}, "d_band_centre_of_the_bonded_atoms_when_clean_eV": 0.6, "largest_move_of_a_slab_atom_Å": 1.53, "wavenumbers_cm-1": "53 69 76 112 123 145 306 318 337 447 590 596 708 803 811 816 822 829 888 903 979 993 1001 1049 1054 1104 1184 1245 1331 1347 1356 1411 1413 1586 3133 3139 3149 3152 3161", "poses_and_their_eV_above_it_on_the_structures_mesh": [["Ta to 3 Si and 3 Ta; H to 2 Ta; H to 1 Ta", 0.0], ["Ta to 4 Si and 2 Ta; H to 1 Ta (×2)", 0.16], ["Ta to 3 Si and 3 Ta; H to 1 Ta (×2)", 0.27], ["Ta to 3 Si and 2 Ta; H to 1 Ta; H to 1 Si", 0.55]], "structure_Å": "Ta1 0.00 0.00 0.67; C2 -0.47 -1.03 2.79; H3 -0.78 -2.07 2.86; C4 -1.34 0.09 2.68; H5 -2.42 0.06 2.69; C6 -0.53 1.27 2.63; H7 -0.89 2.29 2.53; C8 0.83 0.87 2.76; H9 1.69 1.54 2.77; C10 0.88 -0.55 2.83; H11 1.77 -1.15 2.93; H12 -0.17 1.83 -0.23; H13 1.53 1.02 0.59; Si(s) 0.62 -0.84 -1.93; Ta(s) 1.58 1.61 -1.20; Ta(s) -1.72 -2.02 -1.27; Ta(s) 2.89 -1.28 -0.77; Si(s) -2.35 0.22 -0.20; Si(s) 0.53 -2.48 0.04; Ta(s) -1.52 2.68 -1.55"}, "notes_on_the_results": {"doubts": ["It moves an atom of the slab by 1.53 Å, so it doesn't simply lie on the face as that was cut."]}, "run_times": ["a search for a fragment's poses with the learned potential PET-MAD (100 atoms): 741 s on 16 vCPUs (Intel Xeon).", "relaxations with a learned potential, and not DFT (100 atoms): 30 s on one shared H100.", "rev-vdW-DF2 relaxation of a slab, 6 runs (87 to 100 atoms): 36 to 3,064 s each on 16 vCPUs (AMD EPYC, Intel Xeon).", "rev-vdW-DF2 single point on a slab, with a search for lower electronic states, 3 runs (87 to 100 atoms): 24 to 678 s each on 16 vCPUs (AMD EPYC, Intel Xeon).", "r²SCAN+rVV10 single point on a slab, with a search for lower electronic states, 2 runs (87 to 100 atoms): 135 to 403 s each on 16 vCPUs (AMD EPYC, Intel Xeon).", "optB88-vdW single point on a slab, with a search for lower electronic states, 2 runs (87 to 100 atoms): 43 to 187 s each on 16 vCPUs (AMD EPYC, Intel Xeon).", "RPBE single point on a slab, with a search for lower electronic states, 2 runs (87 to 100 atoms): 48 to 225 s each on 16 vCPUs (AMD EPYC, Intel Xeon).", "rev-vdW-DF2 force constants of an adsorbate by finite differences in the DFT code, 3 runs (100 atoms): 458 to 989 s each on 16 vCPUs (AMD EPYC)."]}